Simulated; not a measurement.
{"formula": "ZnS", "space_group": "P6_3mc", "property": "Seebeck coefficient against doping and temperature", "of": {"carriers": "electrons"}, "method": {"name": "Boltzmann equation at a constant relaxation time, on r²SCAN's bands with spin–orbit coupling", "program": "The DFT code and BoltzTraP2 26.3.1", "known_error": "In our only tests with gaps over 1 eV in r²SCAN, on three oxides and TiCoSb, whose gaps reach 2.2 eV, it fell short of all 14 measured coefficients, typically by a third. Our checks add no k-points between the lines that a note describes, so a value can occasionally be off by several times what they show, above all where many bands cross near an edge, as in a supercell."}, "notes": ["Each mass is that of one parabolic band with as many electrons and the same conductivity or Seebeck coefficient.", "The values without an axis are for grains of all orientations side by side.", "While one sign of carrier conducts, the coefficient depends on how the relaxation time changes with energy, and not on its length. The second set of values has scattering in proportion to the density of states, which in doped crystals missed measurements by more, nearly always falling short, and sometimes had the wrong sign.", "The highest power factor is sought among the dopings of 10¹⁷ to 10²¹ per cm³ that give the coefficient the carriers' own sign, and leave the Fermi level within 0.5 eV of the gap.", "Doping only moves the Fermi level in the static crystal's bands, which is crude at 10²¹ per cm³. Phonon drag and polarons are left out, and whether the crystal can be so doped or so heated isn't calculated.", "The remaining notes are on the crystal's structure and ground state.", "The gap in r²SCAN is typically 20 to 30% too narrow, by our tests."], "structure": {"cell": {"a": 3.811, "c": 49.799}, "sites": [["Zn", "2a", 0, 0, 0], ["Zn", "2a", 0, 0, 0.1252], ["Zn", "2a", 0, 0, 0.3126], ["Zn", "2b", "1/3", "2/3", 0.0626], ["Zn", "2b", "1/3", "2/3", 0.2501], ["Zn", "2b", "1/3", "2/3", 0.4375], ["Zn", "2b", "1/3", "2/3", 0.6876], ["Zn", "2b", "1/3", "2/3", 0.875], ["S", "2a", 0, 0, 0.0469], ["S", "2a", 0, 0, 0.172], ["S", "2a", 0, 0, 0.3594], ["S", "2b", "1/3", "2/3", 0.1095], ["S", "2b", "1/3", "2/3", 0.297], ["S", "2b", "1/3", "2/3", 0.4844], ["S", "2b", "1/3", "2/3", 0.7345], ["S", "2b", "1/3", "2/3", 0.9219]], "relaxed_in": "r²SCAN", "starting_structure": "a measured one from the Crystallography Open Database"}, "values": {"net_doping_per_cm3": [1e+18, 1e+19, 1e+20, 1e+21], "seebeck_coefficient_microvolt_per_K": {"300 K": [-286, -116, -30, null], "600 K": [-376, -188, -59, null], "900 K": [-429, -237, -86, null]}, "seebeck_coefficient_with_scattering_by_density_of_states_microvolt_per_K": {"300 K": [-241, -80, -12, null], "600 K": [-325, -141, -26, null], "900 K": [-375, -185, -42, null]}, "seebeck_coefficient_by_axis_microvolt_per_K": {"a": {"300 K": [-287, -116, -30, null], "600 K": [-378, -190, -60, null], "900 K": [-432, -241, -88, null]}, "c": {"300 K": [null, null, null, null], "600 K": [null, null, null, null], "900 K": [null, null, null, null]}}, "conductivity_over_relaxation_time_1e18_per_ohm_m_s": {"300 K": [0.14, 1.3, 10, null], "600 K": [0.13, 1.2, 9.9, null], "900 K": [0.12, 1.2, 9.6, null]}, "conductivity_over_relaxation_time_by_axis_1e18_per_ohm_m_s": {"a": {"300 K": [0.14, 1.3, 11, null], "600 K": [0.13, 1.3, 11, null], "900 K": [0.12, 1.2, 10, null]}, "c": {"300 K": [null, null, null, null], "600 K": [null, null, null, null], "900 K": [null, null, null, null]}}, "fermi_level_above_the_conduction_band_bottom_eV": {"300 K": [-0.02, 0.07, 0.34, null], "600 K": [-0.1, 0.05, 0.34, null], "900 K": [-0.19, 0.0, 0.32, null]}, "conductivity_mass_in_electron_masses": {"300 K": [0.21, 0.22, 0.28, null], "600 K": [0.22, 0.23, 0.29, null], "900 K": [0.24, 0.24, 0.29, null]}, "seebeck_mass_in_electron_masses": {"300 K": [0.2, 0.2, 0.22, null], "600 K": [0.2, 0.2, 0.22, null], "900 K": [0.2, 0.2, 0.22, null]}, "highest_power_factor_over_relaxation_time_1e10_W_per_m_K2_s": {"300 K": 1.8, "600 K": 4.6, "900 K": 8.0}, "doping_at_that_power_factor_per_cm3": {"300 K": 8e+18, "600 K": 2e+19, "900 K": 4e+19}, "seebeck_coefficient_at_that_power_factor_microvolt_per_K": {"300 K": -132, "600 K": -142, "900 K": -144}, "gap_of_these_bands_eV": 2.69}, "ground_state": {"method": "r²SCAN", "program": "dft", "energy_above_hull_meV_per_atom": 0, "magnetic_order": "none"}, "notes_on_the_results": {"notes": ["The bands have a gap of 2.69 eV, against a gap of 2.71 eV without spin–orbit coupling.", "The sums count the calculated bands' states within 1.2 eV of the band edges, with BoltzTraP2's limit on the Fermi function's argument (fd._FD_XMAX) set to 60. For the second set, our script finds the mean squared velocity at each energy in bins of 0.005 meV, on up to eight randomly shifted k-meshes.", "BoltzTraP2 interpolated the bands from 159 k-points that symmetry leaves distinct, and misses further points near the edges by about 3 meV. The crystal's lattice planes lie up to 49.8 Å apart, so each k-point near a band edge was put on a line of 16 across the zone, at right angles to those planes. As a check, the sums were repeated with lines of half as many, and with a Fourier series that is smoother from one line to the next, each time with other random shifts. That changes the given tables of Seebeck coefficients and conductivities by 5% or less, with a coefficient's size taken as at least 86 μV/K and at most 500. Any that it changes by over 5%, or doesn't give, is null, as is an axis's coefficient wherever its conductivity is. So is any mass or power factor that rests on one, or itself changes by over 10%, or whose best doping isn't settled.", "A Seebeck coefficient is also null where the Fermi level would lie over 0.5 eV beyond the gap, which wasn't calculated."]}, "run_times": {"this_property": ["r²SCAN+SOC single point with band energies, 4 runs (32 atoms, 36 k-points): from 47 s (bands at 11 k-points) to 93 s (bands at 31 k-points) on 16 vCPUs (AMD EPYC), summing to 4.1 min.", "r²SCAN+SOC single point with band energies (32 atoms, 36 k-points, bands at 127 k-points): 7.7 min on 16 vCPUs (Intel Xeon).", "BoltzTraP2, band interpolation and Boltzmann transport, 3 runs (32 atoms, 94 bands): from 4.6 min (91 irreducible k-points) to 15 min (159 irreducible k-points) on 4 vCPUs, summing to 29 min.", "Together these used 5.1 vCPU-hours."]}}